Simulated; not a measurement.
{"formula": "Sr3GdCoO6", "space_group": "R-3c", "property": "effective masses", "method": {"name": "r²SCAN+U without spin–orbit coupling or phonons, as the bare bands' conductivity masses, averaged over each edge's carriers at 300 K", "program": "The DFT code and BoltzTraP2 26.3.1"}, "notes": ["A carrier's mass is the harmonic mean over directions.", "The distance to the next band is the least at one k-point, among the states within 0.1 eV of the edge.", "A density-of-states mass is that of one band with both spins which would hold as many carriers.", "Spin–orbit coupling on its heavy atoms can change the masses markedly.", "The moments are held in their order, which a real crystal may have lost at 300 K. Another order, even of nearly the same energy, can halve or double a heavy mass.", "These masses can depend strongly on the U, and with the same U two codes differed by a quarter in one of our tests. Real carriers in such a crystal may hop as small polarons, which are left out.", "The remaining notes are on the crystal's structure and ground state.", "In our tests on oxides, the gap in r²SCAN with a U missed measured ones by 0.5 eV on average, and was about as often too wide as too narrow.", "r²SCAN+U can choose the wrong magnetic order, or give one to a crystal that really has none."], "caution": "Some of these results are doubtful; see the notes after them.", "structure": {"cell": {"a": 9.707, "c": 11.252}, "sites": [["Sr", "18e", 0.3692, 0, 0.25], ["Gd", "6a", 0, 0, 0.25], ["Co", "6b", 0, 0, 0], ["O", "36f", 0.0218, 0.1751, 0.3945]], "relaxed_in": "r²SCAN+U (U = 2.3 eV on Co)", "starting_structure": "a guess, made by putting other elements into another crystal's structure, and relaxing or resizing it with learned potentials"}, "values": {"electron_mass_mₑ": 7.5, "electron_masses_by_direction_mₑ": {"in the ab plane": 8.4, "along c": 6.1}, "electron_density_of_states_mass_mₑ": 17, "effective_density_of_conduction_states_at_300_K_per_cm3": 1.8e+21, "conduction_bottom_at": "Γ", "distance_to_the_next_conduction_band_of_its_spin_eV": 0.0, "distance_to_the_conduction_bottom_of_the_other_spin_eV": 0.01, "hole_mass_mₑ": 2.6, "hole_masses_by_direction_mₑ": {"in the ab plane": 2.7, "along c": 2.5}, "hole_density_of_states_mass_mₑ": 1.7, "effective_density_of_valence_states_at_300_K_per_cm3": 5.3e+19, "valence_top_at": "Γ", "distance_to_the_next_valence_band_of_its_spin_eV": 0.18, "distance_to_the_valence_top_of_the_other_spin_eV": 0.05}, "ground_state": {"method": "r²SCAN+U", "program": "dft", "energy_above_hull_meV_per_atom": 0, "magnetic_order": "ferromagnetic", "kind_of_order_is_decided_in_this_method": false}, "notes_on_the_results": {"notes": ["Two bands of one spin meet at the conduction bottom, to within 5 meV.", "The remaining notes are on the crystal's structure and ground state.", "The magnetic order is undecided, since the lowest states are too close to rank with confidence."], "on_the_method": {"known_error": "We have no test on magnets or on bands as narrow as its electrons', whose masses depend strongly on the functional and the U, and whose real carriers often hop as small polarons."}}, "run_times": {"this_property": ["r²SCAN+U single point with band energies, 6 runs (22 atoms, 128 k-points, spin-polarised): from 9 s (bands at 1 k-point) to 80 s (bands at 320 k-points) on 16 vCPUs, summing to 4.8 min.", "BoltzTraP2, band interpolation and Boltzmann transport (22 atoms, 20 bands, 326 irreducible k-points): 6 s on 4 vCPUs (AMD EPYC).", "Together these used 76 vCPU-minutes."]}}